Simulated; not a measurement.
{"formula": "InAs3", "space_group": "R-3m", "property": "relaxed structure and formation energy", "method": {"name": "r²SCAN", "program": "dft", "known_error": "On compounds other than oxides and halides in our tests, it missed measured formation enthalpies by 0.06 eV per atom and volumes by 1.6% on average. Its competing phases and elements may have used any of our builds. Put on one zero, their energies agreed within 0.13 meV per atom in nine of ten, but about one magnetic run in fifty ended in another state."}, "notes": ["A learned potential took the relaxation's first steps, and DFT finished it. No distortion of lower symmetry was looked for, except any that an order of spins or orbitals brings, so the crystal may be unstable against one.", "The hull is built from a list of measured and predicted phases of these elements, in the same method. Most of those were relaxed by a learned potential and then loosely by DFT, which in a few left the potential's cell as it was.", "The states at the Fermi level are averaged over about 0.1 eV.", "Our list of phases has no other structure of this formula, so none was compared."], "values": {"formation_energy_eV_per_atom": -0.122, "energy_above_hull_meV_per_atom": 74, "cohesive_energy_eV_per_atom": 2.87, "band_gap_eV": 0.0, "states_at_fermi_level_per_eV_per_atom": 0.2, "unenhanced_sommerfeld_coefficient_mJ_per_K2_per_mol_of_atoms": 0.46, "density_g_per_cm3": 6.0, "volume_Å3_per_atom": 23.49, "magnetic_order": "none", "dimensions_of_bonding": 3, "is_polar": false, "nearest_neighbours_Å": {"As–As": 2.44, "In–As": 2.77}, "neighbours": {"In": "6 As (3 at 2.77 and 3 at 3.05 Å)", "As": "2 As at 2.44 Å (96° apart) and 2 In at 2.77 and 3.05 Å"}, "lowest_mixture_of_other_formulas": [{"formula": "InAs", "space_group": "F-43m", "share_of_atoms": 0.5, "formation_energy_eV_per_atom": -0.39, "structure_is_from": "the Materials Project"}, {"formula": "As", "share_of_atoms": 0.5}], "energy_above_that_mixture_meV_per_atom": 74}, "structure": {"cell": {"a": 7.888, "c": 10.464}, "sites": [["In", "6c", 0, 0, 0.2273], ["As", "18h", 0.1532, 0.8468, 0.5601]], "relaxed_in": "r²SCAN", "before_relaxation": {"source": "a calculated one from the Alexandria database", "space_group": "R-3m", "cell": {"a": 7.963, "c": 10.524}, "sites": [["In", "6c", 0, 0, 0.2269], ["As", "18h", 0.1526, 0.8474, 0.5623]]}}, "notes_on_the_results": {"notes": ["Through its 6 As, In shares corners with 6 In (In–As–In 160°).", "The formation energy is relative to tetragonal In and black As (not its usual form).", "The relaxed crystal is itself among the listed phases, one built by analogy with a form of InP₃.", "No moments survive from a start with parallel spins.", "Its electrons could fill whole bands, but these overlap the next by at least 0.80 eV."]}, "run_times": {"relaxation_and_ground_state": ["The learned potential PET-MAD, first guess at the structure, which DFT may not use (8 atoms): 14 s on 4 vCPUs (AMD EPYC).", "r²SCAN single point, 4 runs (8 atoms): from 7 s (196 k-points, light settings) to 13 s (500 k-points) on 4 vCPUs (AMD EPYC), summing to 41 s.", "r²SCAN relaxation (8 atoms, 256 k-points, 6 steps): 10 s on 16 vCPUs (AMD EPYC).", "r²SCAN single point with band energies (8 atoms, 256 k-points, bands at 155 k-points): 12 s on 16 vCPUs (AMD EPYC).", "Together these used 9.5 vCPU-minutes."]}}